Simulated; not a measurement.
{"formula": "RbAgRuCl6", "space_group": "C2", "property": "electric field gradients and quadrupole couplings", "method": {"name": "r²SCAN+rVV10", "program": "dft", "known_error": "In our tests on 74 crystals, none a known magnet or with a U, 83 quadrupole couplings lay typically 10% from the measured ones, but small ones can be far off, and in four salts with nearly degenerate d orbitals Fe's Mössbauer splittings were mostly 1.6 to 3 times too large."}, "notes": ["The gradients are for atoms at rest. Vzz is the tensor's principal value of largest size. A coupling is the size of eQVzz/h, for the isotope's tabulated quadrupole moment Q (Stone, IAEA, INDC(NDS)-0833, 2021). A site's number counts its element's sites in the structure's order.", "The gradients are those of the magnetic state, whose order, uneven filling of the orbitals or slight distortion can give a site a gradient or an asymmetry that the structure's symmetry forbids. Where it makes a site's atoms differ, the largest is given. An NQR line leaves out the hyperfine field of that order, which would split it.", "The remaining notes are on the crystal's structure and ground state.", "Without a U, the gap in r²SCAN+rVV10 of a compound with moments on an open d shell can be several times too narrow.", "r²SCAN+rVV10 can choose the wrong magnetic order, or give one to a crystal that really has none."], "caution": "Some of these results are doubtful; see the notes after them.", "structure": {"cell": {"a": 13.304, "b": 11.274, "c": 6.898, "beta": 107.69}, "sites": [["Rb", "2a", 0, 0, 0], ["Rb", "2b", 0, 0.429, 0.5], ["Ag", "4c", 0.2416, 0.6269, 0.2034], ["Ru", "4c", 0.2478, 0.224, 0.2591], ["Cl", "4c", 0.1181, 0.1671, 0.4125], ["Cl", "4c", 0.1199, 0.2499, 0.942], ["Cl", "4c", 0.1221, 0.6971, 0.432], ["Cl", "4c", 0.1236, 0.7731, 0.8943], ["Cl", "4c", 0.2229, 0.4179, 0.3445], ["Cl", "4c", 0.2359, 0.5262, 0.8327]], "relaxed_in": "r²SCAN+rVV10", "starting_structure": "a calculated one from the Alexandria database"}, "values": {"sites": {"Rb1": {"Vzz_1e21_V_per_m2": 2.7, "asymmetry": 0.14, "isotope": "87Rb", "quadrupole_coupling_size_MHz": 8.71, "highest_NQR_line_MHz": 4.37}, "Rb2": {"Vzz_1e21_V_per_m2": 2.48, "asymmetry": 0.59, "isotope": "87Rb", "quadrupole_coupling_size_MHz": 7.99, "highest_NQR_line_MHz": 4.22}, "Ag": {"Vzz_1e21_V_per_m2": -2.69, "asymmetry": 0.22}, "Ru": {"Vzz_1e21_V_per_m2": 16.9, "asymmetry": 0.86, "isotope": "101Ru", "quadrupole_coupling_size_MHz": 188, "highest_NQR_line_MHz": 50.9}, "Cl1": {"Vzz_1e21_V_per_m2": 16.1, "asymmetry": 0.38, "Vzz_axis": "towards a neighbouring Ru", "isotope": "35Cl", "quadrupole_coupling_size_MHz": 31.8, "highest_NQR_line_MHz": 16.3}, "Cl2": {"Vzz_1e21_V_per_m2": 15.3, "asymmetry": 0.28, "Vzz_axis": "towards a neighbouring Ru", "isotope": "35Cl", "quadrupole_coupling_size_MHz": 30.3, "highest_NQR_line_MHz": 15.3}, "Cl3": {"Vzz_1e21_V_per_m2": 15.9, "asymmetry": 0.23, "Vzz_axis": "towards a neighbouring Ru", "isotope": "35Cl", "quadrupole_coupling_size_MHz": 31.4, "highest_NQR_line_MHz": 15.9}, "Cl4": {"Vzz_1e21_V_per_m2": 16.6, "asymmetry": 0.11, "Vzz_axis": "towards a neighbouring Ru", "isotope": "35Cl", "quadrupole_coupling_size_MHz": 32.9, "highest_NQR_line_MHz": 16.5}, "Cl5": {"Vzz_1e21_V_per_m2": 17.9, "asymmetry": 0.11, "Vzz_axis": "towards a neighbouring Ru", "isotope": "35Cl", "quadrupole_coupling_size_MHz": 35.4, "highest_NQR_line_MHz": 17.7}, "Cl6": {"Vzz_1e21_V_per_m2": 15.3, "asymmetry": 0.29, "Vzz_axis": "towards a neighbouring Ru", "isotope": "35Cl", "quadrupole_coupling_size_MHz": 30.2, "highest_NQR_line_MHz": 15.3}}}, "ground_state": {"method": "r²SCAN+rVV10", "program": "dft", "energy_above_hull_meV_per_atom": 56, "magnetic_order": "ferromagnetic", "kind_of_order_is_decided_in_this_method": false}, "notes_on_the_results": {"notes": ["By Löwdin's projections, Cl1's p orbital along the axis of Vzz holds 1.64 electrons, and the two across it 1.92 each on average; Cl4's p orbital along the axis of Vzz holds 1.63 electrons, and the two across it 1.91 each on average; Cl5's p orbital along the axis of Vzz holds 1.61 electrons, and the two across it 1.90 each on average. These counts move charge from anions to cations, so they compare only between sites with like neighbours, and to about 0.03 electron. In our tests such counts followed large changes of a gradient, but not always those of about 10%.", "Where the asymmetry is near 1, Vzz's sign and axis say little.", "The remaining notes are on the crystal's structure and ground state.", "The crystal's relaxation began in space group P312 with 9 atoms in the primitive cell, and didn't keep that symmetry.", "The magnetic order is undecided, since an order that lay near or below parallel spins in rougher runs has no final run on this structure.", "The ground state leaves out spin–orbit coupling, which is strong on Ru, and can change or remove the moments, and with them the order and any gap."]}, "run_times": {"this_property": ["r²SCAN+rVV10 single point with electric field gradients (36 atoms, 48 k-points, spin-polarised): 4.2 min on 16 vCPUs (Intel Xeon).", "r²SCAN+rVV10 single point (36 atoms, 48 k-points, spin-polarised): 4.0 min on 16 vCPUs (Intel Xeon).", "Together these used 2.2 vCPU-hours."]}}